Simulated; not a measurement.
{"formula": "CsAgNiCl6", "space_group": "P312", "property": "magnetic ground state among collinear orders", "method": {"name": "r²SCAN+U+rVV10 (U = 2.4 eV on Ni)", "program": "dft", "known_error": "On oxides and halides with a U in our tests, it told rightly whether a magnet has a net moment or is an antiferromagnet in 158 of 184, missed measured ordered moments by 0.3 μB on average, and gave an order to 10 of 11 that really have none. Its competing phases and elements may have used any of our builds. Put on one zero, their energies agreed within 0.13 meV per atom in nine of ten, but about one magnetic run in fifty ended in another state."}, "notes": ["The moments are spins alone, and a site's is that within a sphere whose radius is about 0.4 of its atom's shortest bond."], "caution": "Some of these results are doubtful; see the notes after them.", "structure": {"cell": {"a": 6.307, "c": 7.833}, "sites": [["Cs", "1a", 0, 0, 0], ["Ag", "1d", "1/3", "2/3", 0.5], ["Ni", "1f", "2/3", "1/3", 0.5], ["Cl", "6l", 0.3711, 0.012, 0.6781]], "relaxed_in": "r²SCAN+U+rVV10 (U = 2.4 eV on Ni)", "starting_structure": "a calculated one from the Alexandria database"}, "values": {"magnetic_order": "antiferromagnetic", "kind_of_order_is_decided_in_this_method": true, "net_moment_μB_per_formula_unit": 0.0, "site_moments_μB": {"Ag": [0.61, -0.61], "Ni": [1.68, -1.68], "Cl": [0.23, -0.23]}, "list_of_orders": [{"order": "the ground state's order (spins opposed in none of the Ag–Ni pairs at 3.64 Å and all of the Ag–Ag pairs at 7.83 Å)", "energy_meV_per_magnetic_atom": -14.1}, {"order": "spins opposed in 1/3 of the Ag–Ni pairs at 3.64 Å and none of the Ag–Ag pairs at 7.83 Å", "energy_meV_per_magnetic_atom": -7.4}, {"order": "spins opposed in 1/3 of the Ag–Ni pairs at 3.64 Å and all of the Ag–Ag pairs at 7.83 Å", "energy_meV_per_magnetic_atom": -7.1}, {"order": "Ag opposed to Ni (spins opposed in all of the Ag–Ni pairs at 3.64 Å and none of the Ag–Ag pairs at 7.83 Å)", "energy_meV_per_magnetic_atom": 0}]}, "ground_state": {"method": "r²SCAN+U+rVV10", "program": "dft", "energy_above_hull_meV_per_atom": 113}, "notes_on_the_results": {"notes": ["By their coarse meshes of k-points, the list's energies can be several meV off.", "Spins are parallel out to 7.28 Å, and opposed in all of the Ag–Ag pairs at 7.83 Å and in all of the Ni–Ni pairs at 7.83 Å. The spins form alternating (001) layers, 7.8 Å apart.", "This is the lowest state found from nine collinear starts. The list's distances and energies, per Ag or Ni atom, are from rougher runs with fewer k-points, on the structure relaxed from parallel spins. With the full k-points, and relaxed only where that promised a gain, this state lies 14.2 meV per Ag or Ni atom below the state that parallel spins led to. Relaxing this order promised next to no gain, so its structure is the one to which the parallel start relaxed. Some spins of a parallel start turned over by themselves, so there is no relaxed parallel state to compare with. The list leaves out further states, from −2.4 up.", "The crystal has moments on Ag, which has no U, and in our tests on such compounds the gap in r²SCAN+U+rVV10 was typically a third of HSE06's."]}}